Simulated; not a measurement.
{"formula": "Sc3MgAu2", "space_group": "Pmc2_1", "property": "relaxed structure and formation energy", "method": {"name": "r²SCAN", "program": "our DFT code", "known_error": "On alloys and other crystals with few anions or none in our tests, it missed measured formation enthalpies by 0.05 eV per atom and volumes by 1.5% on average. Its competing phases and elements may have used any of our builds. Put on one zero, their energies agreed within 0.13 meV per atom in nine of ten, but about one magnetic run in fifty ended in another state."}, "notes": ["A learned potential took the relaxation's first steps, and DFT finished it. No distortion of lower symmetry was looked for, except any that an order of spins or orbitals brings, so the crystal may be unstable against one.", "The values with spin–orbit coupling rest on a further run, with no atom moved. All the others leave it out. In our tests on six compounds, our DFT code and VASP differed by 0.01 eV per atom on average in the coupling's effect on the formation energy.", "The hull is built from a list of measured and predicted phases of these elements, in the same method. Most of those were relaxed by a learned potential and then loosely by DFT, which in a few left the potential's cell as it was.", "In our tests the cohesive energies of 22 transition metals missed by 0.4 eV per atom on average, and a compound carries its elements' errors in proportion.", "The states at the Fermi level are averaged over about 0.1 eV.", "A label such as Sc1 counts that element's sites, in the structure's order.", "The formation energy is relative to hcp Sc (ferromagnetic in r²SCAN, unlike the real metal; the moments lower that metal by about 40 meV per Sc atom), hcp Mg and fcc Au.", "Our list of phases has no other structure of this formula, so none was compared."], "structure": {"cell": {"a": 4.634, "b": 8.4, "c": 6.41}, "sites": [["Sc", "2a", 0, 0.0579, 0], ["Sc", "2a", 0, 0.3276, 0.3519], ["Sc", "2b", 0.5, 0.1812, 0.68], ["Mg", "2b", 0.5, 0.4413, 0.0447], ["Au", "2a", 0, 0.3483, 0.7744], ["Au", "2b", 0.5, 0.1414, 0.2601]], "relaxed_in": "r²SCAN", "before_relaxation": {"source": "a calculated one from the Alexandria database", "space_group": "Pmc2_1", "cell": {"a": 4.645, "b": 8.493, "c": 6.399}, "sites": [["Sc", "2a", 0, 0.0547, 0], ["Sc", "2a", 0, 0.3257, 0.3511], ["Sc", "2b", 0.5, 0.1823, 0.6832], ["Mg", "2b", 0.5, 0.445, 0.0469], ["Au", "2a", 0, 0.3499, 0.7796], ["Au", "2b", 0.5, 0.141, 0.2584]]}}, "values": {"formation_energy_eV_per_atom": -0.673, "energy_above_hull_meV_per_atom": 18, "cohesive_energy_eV_per_atom": 4.11, "band_gap_eV": 0.0, "states_at_fermi_level_per_eV_per_atom": 0.63, "unenhanced_sommerfeld_coefficient_mJ_per_K2_per_mol_of_atoms": 1.48, "density_g_per_cm3": 7.36, "volume_Å3_per_atom": 20.79, "magnetic_order": "none", "formation_energy_with_spin_orbit_eV_per_atom": -0.709, "band_gap_with_spin_orbit_eV": 0.0, "states_at_fermi_level_with_spin_orbit_per_eV_per_atom": 0.64, "dimensions_of_bonding": 3, "is_polar": true, "nearest_neighbours_Å": {"Sc–Au": 2.71, "Mg–Au": 2.87}, "neighbours": {"Sc1": "5 Au (1 at 2.84, 2 at 2.94 and 2 at 3.25 Å) and 8 Sc at 3.20 to 3.37 Å", "Sc2": "4 Au (1 at 2.71, 1 at 2.77 and 2 at 2.86 Å), 4 Mg (2 at 3.19 and 2 at 3.27 Å) and 4 Sc (1 at 3.20, 2 at 3.36 and 1 at 3.37 Å)", "Sc3": "4 Au (1 at 2.71, 1 at 2.76 and 2 at 2.78 Å), 2 Mg at 3.20 and 3.29 Å and 6 Sc (2 at 3.26, 2 at 3.28 and 2 at 3.36 Å)", "Mg": "5 Au (1 at 2.87, 2 at 3.00 and 2 at 3.26 Å), 6 Sc at 3.19 to 3.29 Å and 2 Mg at 3.35 Å", "Au1": "5 Sc at 2.71 to 2.84 Å and 4 Mg (2 at 3.00 and 2 at 3.26 Å)", "Au2": "8 Sc at 2.71 to 3.25 Å and 1 Mg at 2.87 Å"}, "shortest_distances_of_other_pairs_Å": {"Au–Au": 3.99}, "lowest_mixture_of_other_formulas": [{"formula": "Sc2Au", "space_group": "Pnma", "share_of_atoms": 0.5, "formation_energy_eV_per_atom": -0.715, "structure_is_from": "the Materials Project"}, {"formula": "ScMgAu", "space_group": "Pnma", "share_of_atoms": 0.5, "formation_energy_eV_per_atom": -0.667, "structure_is_from": "OQMD"}], "energy_above_that_mixture_meV_per_atom": 18}, "notes_on_the_results": {"notes": ["No lower state came from starting with parallel or opposed spins."]}, "run_times": {"relaxation_and_ground_state": ["The learned potential PET-MAD, first guess at the structure, which DFT may not use (12 atoms): 11 s on 4 vCPUs (AMD EPYC).", "Our DFT code, r²SCAN single point, 8 runs (12 atoms): from 14 s (120 k-points, light settings) to 42 s (120 k-points, spin-polarised, light settings) on 4 vCPUs (AMD EPYC), summing to 4.3 min.", "Our DFT code, r²SCAN single point, 5 runs (12 atoms): from 14 s to 19 s (both of those: 120 k-points, spin-polarised, light settings) on 16 vCPUs (AMD EPYC), summing to 79 s.", "Our DFT code, r²SCAN relaxation (12 atoms, 160 k-points, 5 steps): 17 s on 16 vCPUs (AMD EPYC).", "Our DFT code, r²SCAN single point with band energies (12 atoms, 200 k-points, bands at 176 k-points): 23 s on 16 vCPUs (AMD EPYC).", "Our DFT code, r²SCAN single point with density of states (12 atoms, 108 k-points, 864-point k-mesh for the density of states): 17 s on 16 vCPUs (AMD EPYC).", "Our DFT code, r²SCAN+SOC single point with density of states (12 atoms, 108 k-points, 864-point k-mesh for the density of states): 68 s on 16 vCPUs (AMD EPYC).", "Together these used 72 vCPU-minutes."]}}